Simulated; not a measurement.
{"formula": "La3CoWO6S3", "space_group": "P6_3/m", "property": "electronic permittivity and Born charges", "method": {"name": "HSE06 perturbation theory, with the ions held, on the structure from r²SCAN", "program": "dft", "known_error": "In our tests of HSE06 on 19 crystals without moments, the electronic permittivity was typically 2% from the measured one, and at worst 35% too low."}, "notes": ["The indices and the reflectance, at normal incidence, hold well below the gap and above the vibrations, and the polarisability is by Clausius and Mossotti's relation. A single permittivity is a mean over directions, and the single index and the reflectance follow from the mean electronic permittivity. The principal indices are listed lowest first, and the birefringence is their spread.", "Tensors have x along a and y in the plane of a and b, and a Born tensor is that of the atom at its site's listed position, with a row for each direction of the field.", "The structure's stability wasn't tested in HSE06.", "The values leave out spin–orbit coupling.", "The remaining notes are on the crystal's structure and ground state.", "The gap in r²SCAN is typically 20 to 30% too narrow, by our tests."], "caution": "Some of these results are doubtful; see the notes after them.", "structure": {"cell": {"a": 9.385, "c": 5.539}, "sites": [["La", "6h", 0.4055, 0.09, 0.25], ["Co", "2b", 0, 0, 0], ["W", "2c", "1/3", "2/3", 0.25], ["O", "12i", 0.1626, 0.5265, 0.0259], ["S", "6h", 0.0441, 0.8318, 0.25]], "relaxed_in": "r²SCAN", "starting_structure": "a calculated one from the Alexandria database"}, "values": {"electronic_permittivity": 6.07, "refractive_index": 2.46, "principal_refractive_indices": [2.373, 2.373, 2.635], "birefringence": 0.262, "reflectance_below_the_gap": 0.179, "electronic_polarisability_Å3_per_formula_unit": 31.7, "electronic_permittivity_tensor": [[5.63, 0, 0], [0, 5.63, 0], [0, 0, 6.94]], "born_charges_e": [{"site": "La", "mean": 4.62, "tensor": [[5.34, 0.46, 0], [0.66, 4.05, 0], [0, 0, 4.46]]}, {"site": "Co", "mean": 1.67, "tensor": [[1.2, -0.02, 0], [0.02, 1.2, 0], [0, 0, 2.61]]}, {"site": "W", "mean": 6.6, "tensor": [[5.86, 0.1, 0], [-0.1, 5.86, 0], [0, 0, 8.08]]}, {"site": "O", "mean": -2.72, "tensor": [[-2.33, -0.3, -0.61], [-0.38, -2.94, -0.37], [-0.84, -0.4, -2.88]]}, {"site": "S", "mean": -1.94, "tensor": [[-1.69, 0.49, 0], [0.51, -1.86, 0], [0, 0, -2.27]]}]}, "ground_state": {"method": "r²SCAN", "program": "dft", "energy_above_hull_meV_per_atom": 0, "magnetic_order": "none"}, "notes_on_the_results": {"notes": ["Where the gap without exact exchange is narrow or closed, as it is here, HSE06's electronic permittivity can be far off."]}, "run_times": {"this_property": ["HSE06 single point (28 atoms, 36 k-points): 48 s on 16 vCPUs (Intel Xeon).", "HSE06 DFPT permittivity and Born charges with their ground state (28 atoms, 36 k-points, further k-points of its own for the field's response): 5.0 min on 32 vCPUs (Intel Xeon).", "Together these used 2.9 vCPU-hours."]}}